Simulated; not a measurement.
{"formula": "NiFe2O4", "space_group": "Imma", "property": "relaxed structure and ground state", "method": {"name": "PBE+D3", "program": "dft", "in_general": "The crystal is relaxed with density functional theory in a plane-wave PAW code, using PBE+D3, with spin. That is PBE, a GGA functional, with the D3(BJ) correction for dispersion forces. DFT starts from a learned potential's guess (PET-MAD or PET-OMat) where that lies near the starting structure, and from the starting structure too where the guess goes far. A few collinear magnetic orders are tried wherever a moment survives, and the relaxation keeps the starting symmetry unless such an order lowers it. All this is at 0 K, for perfectly ordered crystals, without zero-point energy, spin–orbit coupling or a Hubbard U.", "caveats": ["The ground state's runs didn't search the filling of the open d or f shell, so a state of lower energy, perhaps with a gap, may have been missed.", "The real crystal is a cubic inverse spinel, with Ni and Fe mixed on the octahedral sites. This is an ordered model of it, in Imma, whose a and b axes lie at 45° to the cube's."]}, "caution": "Some of these results are doubtful; see the notes after them.", "structure": {"cell": {"a": 5.853, "b": 5.9, "c": 8.24}, "sites": [["Ni", "4a", 0, 0, 0], ["Fe", "4c", 0.25, 0.25, 0.25], ["Fe", "4e", 0, 0.25, 0.624], ["O", "8h", 0, 0.011, 0.2483], ["O", "8i", 0.2402, 0.25, 0.0073]], "relaxed_in": "PBE+D3", "starting_structure": "a calculated one from the Materials Project", "before_relaxation": {"space_group": "Imma", "cell": {"a": 5.878, "b": 5.881, "c": 8.26}, "sites": [["Ni", "4a", 0, 0, 0], ["Fe", "4c", 0.25, 0.25, 0.25], ["Fe", "4e", 0, 0.25, 0.6225], ["O", "8h", 0, 0.0135, 0.2477], ["O", "8i", 0.2404, 0.25, 0.0084]]}}, "values": {"volume_Å3_per_atom": 10.16, "density_g_per_cm3": 5.47, "formation_energy_eV_per_atom": -1.187, "band_gap_eV": 0.0, "magnetic_order": "ferrimagnetic", "net_spin_moment_μB_per_formula_unit": 1.96, "largest_atomic_spin_moment_μB": 3.5}, "notes_on_the_results": {"notes": ["Relaxed NiFe₂O₄: space group Imma, 14 atoms in the primitive cell, 10.16 Å³ per atom, 5.47 g/cm³", "Neighbours: Ni has 6 O (4 at 2.04 and 2 at 2.05 Å) [NiO₆ octahedron]. Fe1 has 6 O (2 at 2.00 and 4 at 2.03 Å) [FeO₆ octahedron]. Fe2 has 4 O (2 at 1.86 and 2 at 1.87 Å) [FeO₄ tetrahedron]. O1 has 3 Fe (1 at 1.86 and 2 at 2.03 Å) and 1 Ni at 2.05 Å. O2 has 2 Fe at 1.87 and 2.00 Å and 2 Ni at 2.04 Å. The shortest Ni–Fe distance is 2.93 Å, Fe–Fe 2.93 Å and Ni–Ni 2.95 Å.", "Formation energy: −1.187 eV per atom, from ferromagnetic fcc Ni (space group Fm-3m), ferromagnetic bcc Fe (space group Im-3m) and O₂ molecules.", "D3's coefficients for Fe aren't steady in this crystal. As its lengths go from 85% to 102%, their change moves D3's energy by 54 meV per atom, by the program s-dftd3. In our tests of HSE06+D3, crystals in which it moved by over 8 meV per atom typically came out 2% larger in volume than in r²SCAN+rVV10, and others 3% smaller. So this cell and its energy may be false.", "Magnetism: ferrimagnetic, with a net moment of 1.96 μB per formula unit (μ₀M = 0.322 T). Spins are parallel out to 2.95 Å, and opposed in all of the Fe1–Fe2 pairs at 3.41 Å and in all of the Fe2–Ni pairs at 3.43 Å. The moments within atomic spheres, whose radii are about 0.4 of each atom's shortest bond and so grow with it, are Ni 1.38, Fe1 3.50, Fe2 −3.14, O1 0.10, O2 0.07 μB.", "This is the lowest state found from 31 collinear starts. On one structure close to the final one, rougher runs with fewer k-points give the states these energies in meV per Ni or Fe atom, by the share of pairs that are opposed: this order (none of Fe1–Ni at 2.93 Å and all of Fe1–Fe2 at 3.41 Å), −417; all of Fe1–Ni at 2.93 Å and all of Fe1–Fe2 at 3.41 Å, −272; half of Fe1–Ni at 2.93 Å and none of Fe1–Fe2 at 3.41 Å, −259; Fe opposed to Ni (all of Fe1–Ni at 2.93 Å and none of Fe1–Fe2 at 3.41 Å) (1.3 to 3.1 μB on Fe), −205; parallel (1.2 to 3.2 μB on Fe), 0. With each relaxed and with the full k-points, this state lies 97 meV per Ni or Fe atom below the state that parallel spins led to. Some spins of a parallel start turned over by themselves, so there is no relaxed parallel state to compare with. The list leaves out further states, from −223 up.", "Band gap (PBE+D3): none, as the valence and conduction bands overlap, by at least 0.22 eV. The density of states at the Fermi level, averaged over about 0.1 eV, is 0.10 per eV per atom. Its spin polarisation is 3%, in favour of the majority spin. It isn't a half-metal: the minority spin has a gap of 0.09 eV, but the Fermi level lies 0.10 eV above it."], "on_the_method": {"caveats": ["D3's coefficients for Fe aren't steady in this crystal. As its lengths go from 85% to 102%, their change moves D3's energy by 54 meV per atom, by the program s-dftd3. In our tests of HSE06+D3, crystals in which it moved by over 8 meV per atom typically came out 2% larger in volume than in r²SCAN+rVV10, and others 3% smaller. So this cell and its energy may be false.", "D3's coefficients change steeply with this crystal's size, which may have given it a false cell, energy, modulus or magnetic order."]}}, "run_times": {"this_calculation": ["PBE+D3 single point, 31 runs: from 3 s (14 atoms, 5×5×5 k-mesh, light settings) to 2.5 min (14 atoms, 5×5×5 k-mesh, spin-polarised, light settings) on 4 vCPUs, summing to 30 min.", "PBE+D3 single point, 6 runs (spin-polarised): from 21 s (14 atoms, 576 k-points) to 2.5 min (14 atoms, 9×9×9 k-mesh) on 16 vCPUs, summing to 8.9 min.", "PBE+D3 relaxation, 4 runs (14 atoms, spin-polarised): from 91 s (300 k-points, 9 steps) to 6.5 min (300 k-points, 10 steps) on 16 vCPUs, summing to 16 min.", "PBE+D3 single point, with its SCF unconverged (28 atoms, 64 k-points, spin-polarised, light settings): 4.0 min on 4 vCPUs (Intel Xeon).", "PBE+D3 relaxation, with its SCF unconverged (14 atoms, 300 k-points, spin-polarised): 66 s on 16 vCPUs (Intel Xeon).", "PBE+D3 single point with band energies, 6 runs (14 atoms, 576 k-points, spin-polarised): from 21 s (bands at 17 k-points) to 97 s (bands at 407 k-points) on 16 vCPUs (Intel Xeon), summing to 5.4 min.", "s-dftd3, D3 dispersion energies at several volumes (14 atoms): 2 s on 4 vCPUs (AMD EPYC).", "Together these used 11 vCPU-hours."]}}